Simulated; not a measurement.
{"formula": "V5WCr4", "space_group": "P4/mmm", "property": "magnetic ground state among collinear orders", "method": {"name": "r²SCAN", "program": "dft", "known_error": "On metals of V to Ni other than oxides and halides in our tests, it told rightly whether a magnet has a net moment or is an antiferromagnet in 82 of 96, made strong magnets' net moments 14% too large on average, and gave moments to 13 of 22 that have no magnetic order. Its competing phases and elements may have used any of our builds. Put on one zero, their energies agreed within 0.13 meV per atom in nine of ten, but about one magnetic run in fifty ended in another state."}, "notes": ["The moments are spins alone, and a site's is that within a sphere whose radius is about 0.4 of its atom's shortest bond.", "A label such as V1 counts that element's sites, in the structure's order.", "The values with spin–orbit coupling rest on a further run, with no atom moved and the spins started along c. All the others leave it out.", "r²SCAN puts the magnetic metals Cr, Fe and Co too low in energy beside many of their compounds, so one that has been made can seem unstable, most of all where that element is among its competing phases.", "Plain r²SCAN's moments in the antiferromagnetic metals that we tested were about right where the measured ones are large, but 1 to 2 μB too high where those are about 2 μB or less. Plain r²SCAN also gives moments, small or large, to many metals that have no magnetic order."], "caution": "Some of these results are doubtful; see the notes after them.", "values": {"magnetic_order": "antiferromagnetic", "kind_of_order_is_decided_in_this_method": true, "net_moment_μB_per_formula_unit": 0.0, "site_moments_μB": {"V1": [0.99, -0.99], "V2": [1.02, -1.02], "V3": [0.76, -0.76], "Cr1": [1.7, -1.7], "Cr2": [1.64, -1.64]}, "with_spin_orbit": {"sizes_of_spin_moments_μB": {"V": {"from": 0.76, "to": 1.03}, "Cr": 1.67}}, "without_it_on_the_same_k_points": {"sizes_of_spin_moments_μB": {"V": {"from": 0.76, "to": 1.03}, "Cr": 1.67}}, "list_of_orders": [{"order": "the ground state's order (spins opposed in all of the Cr2–V3 pairs at 2.54 Å, all of the Cr1–V1 pairs at 2.56 Å, none of the Cr1–Cr2 pairs at 2.92 Å and all of the V3–V3 pairs at 3.20 Å)", "energy_meV_per_magnetic_atom": -5.2}, {"order": "spins opposed in all of the Cr2–V3 pairs at 2.54 Å, all of the Cr1–V1 pairs at 2.56 Å, none of the Cr1–Cr2 pairs at 2.92 Å and none of the V3–V3 pairs at 3.20 Å", "energy_meV_per_magnetic_atom": 0}, {"order": "spins opposed in all of the Cr2–V3 pairs at 2.54 Å, none of the Cr1–Cr2 pairs at 2.92 Å and all of the V3–V3 pairs at 3.20 Å (0.8 μB on only 4/5 of the V)", "energy_meV_per_magnetic_atom": 2.8}]}, "structure": {"cell": {"a": 2.973, "c": 14.84}, "sites": [["V", "1a", 0, 0, 0], ["V", "2g", 0, 0, 0.1958], ["V", "2g", 0, 0, 0.393], ["W", "1d", 0.5, 0.5, 0.5], ["Cr", "2h", 0.5, 0.5, 0.0986], ["Cr", "2h", 0.5, 0.5, 0.2957]], "relaxed_in": "r²SCAN", "starting_structure": "a calculated one from the Alexandria database"}, "ground_state": {"method": "r²SCAN", "program": "dft", "energy_above_hull_meV_per_atom": 40}, "notes_on_the_results": {"notes": ["By their coarse meshes of k-points, the list's energies can be several meV off.", "Spins are opposed in all of the Cr1–V2 pairs at 2.55 Å and in all of the Cr2–V3 pairs at 2.55 Å. The spins form alternating (001) layers, 1.4 to 3.2 Å apart.", "This is the lowest state found from 84 collinear starts. The list's distances and energies, per V or Cr atom, are from rougher runs with fewer k-points, on the structure relaxed from parallel spins. With the two compared states relaxed and with the full k-points, this state lies 6.0 meV per V or Cr atom below the state that parallel spins led to. Some spins of a parallel start turned over by themselves, so there is no relaxed parallel state to compare with. The list leaves out further states, from +4.2 up."]}}